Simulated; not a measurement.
{"formula": "Mn6(PO4)4·H2O", "space_group": "Cc", "property": "effective masses", "method": {"name": "r²SCAN+U without spin–orbit coupling or phonons, as the bare bands' conductivity masses, averaged over each edge's carriers at 300 K", "program": "The DFT code and BoltzTraP2 26.3.1"}, "notes": ["A carrier's mass is the harmonic mean over directions.", "The distance to the next band is the least at one k-point, among the states within 0.1 eV of the edge.", "The moments are held in their order, which a real crystal may have lost at 300 K. Another order, even of nearly the same energy, can halve or double a heavy mass.", "Values are capped at 50 mₑ. A heavier mass is only rough, and the interpolation's noise can make it far too light.", "These masses can depend strongly on the U, and with the same U two codes differed by a quarter in one of our tests. Real carriers in such a crystal may hop as small polarons, which are left out.", "Coordinates of k are in the reciprocal axes of the conventional cell.", "The remaining notes are on the crystal's structure and ground state.", "In our tests on oxides of divalent Mn or Ni, the gap in r²SCAN with a U was mostly too narrow, by up to 1.8 eV.", "r²SCAN+U can choose the wrong magnetic order, or give one to a crystal that really has none."], "caution": "Some of these results are doubtful; see the notes after them.", "structure": {"cell": {"a": 9.341, "b": 17.477, "c": 8.159, "beta": 92.68}, "sites": [["Mn", "4a", 0, 0.0841, 0], ["Mn", "4a", 0.03, 0.4147, 0.0353], ["Mn", "4a", 0.2089, 0.1194, 0.3592], ["Mn", "4a", 0.2546, 0.2976, 0.586], ["Mn", "4a", 0.2946, 0.1877, 0.9322], ["Mn", "4a", 0.3569, 0.3724, 0.1222], ["H", "4a", 0.027, 0.4228, 0.3873], ["H", "4a", 0.5106, 0.0749, 0.0751], ["P", "4a", 0.0792, 0.2546, 0.234], ["P", "4a", 0.1769, 0.0506, 0.6697], ["P", "4a", 0.2515, 0.4687, 0.7699], ["P", "4a", 0.4724, 0.2396, 0.2882], ["O", "4a", 0.0589, 0.0835, 0.5496], ["O", "4a", 0.1011, 0.4972, 0.7115], ["O", "4a", 0.1254, 0.1855, 0.1291], ["O", "4a", 0.1369, 0.2587, 0.7881], ["O", "4a", 0.1385, 0.3307, 0.1724], ["O", "4a", 0.1424, 0.2356, 0.407], ["O", "4a", 0.149, 0.0355, 0.1883], ["O", "4a", 0.1774, 0.0893, 0.8389], ["O", "4a", 0.2333, 0.4256, 0.9327], ["O", "4a", 0.3126, 0.412, 0.644], ["O", "4a", 0.3175, 0.0657, 0.584], ["O", "4a", 0.3564, 0.464, 0.2969], ["O", "4a", 0.407, 0.2531, 0.1134], ["O", "4a", 0.4148, 0.2393, 0.7353], ["O", "4a", 0.4156, 0.3072, 0.3901], ["O", "4a", 0.4248, 0.1609, 0.3524], ["O", "4a", 0.4899, 0.1064, 0.9775]], "relaxed_in": "r²SCAN+U (U = 1.7 eV on Mn)", "starting_structure": "a measured one from the Crystallography Open Database"}, "values": {"electron_mass_mₑ": 0.5, "electron_masses_by_direction_mₑ": {"at 10° from [101]": 0.49, "along b": 0.5, "at 17° from [10−1]": 0.51}, "electron_density_of_states_mass_mₑ": 0.49, "effective_density_of_conduction_states_at_300_K_per_cm3": 8.7e+18, "conduction_bottom_at": "Γ", "distance_to_the_next_conduction_band_of_its_spin_eV": 1.08, "hole_mass_mₑ": 11, "hole_masses_by_direction_mₑ": {"along b": 5.5, "at 4° from the normal to the bc plane": 15, "at 4° from c": "over 50"}, "hole_density_of_states_mass_mₑ": 11, "effective_density_of_valence_states_at_300_K_per_cm3": 9.4e+20, "valence_top_at": "zone-boundary point k = (0, 1, 0.5)", "distance_to_the_next_valence_band_of_its_spin_eV": 0.0}, "ground_state": {"method": "r²SCAN+U", "program": "dft", "energy_above_hull_meV_per_atom": 0, "magnetic_order": "antiferromagnetic"}, "notes_on_the_results": {"notes": ["Holes, whose edge lies at the zone-boundary point k = (0, 1, 0.5): 5.55 mₑ along b, 15.3 at 4° from the normal to the bc plane and 52 at 4° from c, with a harmonic mean of 11.3. Their density-of-states mass, with all bands and valleys, is 11.2 mₑ. At the edge's own wavevector, the next band of its spin lies 0.17 eV lower. Among the states within 0.1 eV of the edge, that vertical distance falls to zero."], "on_the_method": {"known_error": "We have no test on magnets or on bands as narrow as its holes', whose masses depend strongly on the functional and the U, and whose real carriers often hop as small polarons."}}, "run_times": {"this_property": ["r²SCAN+U single point with band energies, 9 runs (58 atoms, 64 k-points, spin-polarised): from 2.8 min (bands at 46 k-points) to 11 min (bands at 135 k-points) on 16 vCPUs, summing to 52 min.", "BoltzTraP2, band interpolation and Boltzmann transport (58 atoms, 12 bands, 577 irreducible k-points): 5 s on 4 vCPUs (AMD EPYC).", "Together these used 14 vCPU-hours."]}}